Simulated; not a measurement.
{"formula": "Y4PtAsSe2", "space_group": "P2/m", "property": "orbital make-up of the electronic states", "method": {"name": "r²SCAN, with Löwdin's projections of the states", "program": "our DFT code", "known_error": "In our tests on 61 crystals, our DFT code and VASP agreed within 0.05 eV on a centre and 1 point on a share nine times in ten, but another choice of orbitals often changes a share by 10 to 60% of itself, and typically moves a centre by 0.1 eV, or by 0.3 for an early metal's d and 0.7 for a metal's p."}, "notes": ["Our DFT code projects the states on free atoms' orbitals, made orthogonal by Löwdin's method, and our own script averages over energy, so counts and shares are approximate.", "A shell's centre is the mean energy of the middle 80% of its filled states, over all its element's atoms, and its marks are the means around their 10% and 90% points. Its count includes its share of the bonds, so a formally empty shell has one too.", "Energies are from the Fermi level, and states are counted down to −12 eV, or −17 for Y 4d, As 4s, As 4p and Se 4p. A shell may have gaps between its marks, so its centre is a mean and needn't be a level. Weight in a distant band can pull a mark far out, and the centre too.", "Densities of states are of both spins, and are converged to about 5%, except beside narrow peaks and in dips. Those at the Fermi level are averaged over about 0.1 eV, so beside a steep edge they take in its tail.", "The rest of the states lies in shells that aren't named, such as most elements' outer s, or in no orbital, as between the atoms. Most metals' empty p shells aren't projected on, so their neighbours' counts and shares take in part of that weight.", "The d shell of Y is wide enough to take in part of the neighbours' states, so its weight in the filled states and at the Fermi level can be too high.", "These states are calculated without spin–orbit coupling, which would split Pt 5d and Se 4p."], "structure": {"cell": {"a": 7.092, "b": 4.061, "c": 7.216, "beta": 109.24}, "sites": [["Y", "2m", 0.2515, 0, 0.7612], ["Y", "2n", 0.237, 0.5, 0.2327], ["Pt", "1a", 0, 0, 0], ["As", "1e", 0.5, 0.5, 0], ["Se", "1f", 0, 0.5, 0.5], ["Se", "1g", 0.5, 0, 0.5]], "relaxed_in": "r²SCAN", "starting_structure": "a calculated one from the Alexandria database"}, "values": {"filled_shells": {"Y 4d": {"electrons_per_atom": 2.0, "centre_eV": -3.12, "lower_mark_eV": null, "upper_mark_eV": -0.2}, "Pt 5d": {"electrons_per_atom": 9.0, "centre_eV": -3.66, "lower_mark_eV": -4.3, "upper_mark_eV": -3.0}, "As 4s": {"electrons_per_atom": 1.5, "centre_eV": -11.17, "lower_mark_eV": -11.3, "upper_mark_eV": -10.7}, "As 4p": {"electrons_per_atom": 4.0, "centre_eV": -2.99, "lower_mark_eV": -4.5, "upper_mark_eV": -2.3}, "Se 4p": {"electrons_per_atom": 4.7, "centre_eV": -4.49, "lower_mark_eV": -5.6, "upper_mark_eV": -3.2}}, "states_at_the_fermi_level_per_eV_per_atom": 0.6, "mean_states_per_eV_per_atom_in_ranges_from_the_fermi_level": {"−1.5 to 0 eV": 0.25, "−0.3 to 0 eV": 0.67, "0 to 0.3 eV": 0.56, "0 to 1.5 eV": 0.48}, "shares_at_the_fermi_level_percent": {"Y 4d": 77, "Pt 5d": 3, "Se 4p": 3, "As 4p": 2, "the rest": 15}, "states_at_the_fermi_level_per_eV_per_atom_of_its_element": {"Y 4d": 0.92, "Pt 5d": 0.15, "As 4s": 0.006, "As 4p": 0.1, "Se 4p": 0.068}}, "ground_state": {"method": "r²SCAN", "program": "our DFT code", "energy_above_hull_meV_per_atom": 60, "magnetic_order": "none"}, "notes_on_the_results": {"notes": ["Part of Y 4d lies far down, among the s bands, which pull its lower mark down to −8.2 eV, so that isn't given as a value.", "Within 1.5 eV of the Fermi level the density of states, per eV and atom and averaged over about 0.1 eV, is highest (0.74) at −0.25 eV. It stays above half of that from −0.47 to +0.62 eV. Unaveraged, it is under 0.002, as in a gap or a very light band, from about −1.77 to −1.02 eV."]}, "run_times": {"this_property": ["Our DFT code, r²SCAN single point with density of states (8 atoms, 270 k-points, 1,600-point k-mesh for the density of states): 31 s on 16 vCPUs (AMD EPYC)."]}}